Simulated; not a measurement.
{"formula": "C12H24CuN10O8", "space_group": "P-1", "property": "refractive index and optical absorption", "method": {"name": "r²SCAN+rVV10 by independent particles, moved to HSE06's gap, without excitons, local fields, phonons or spin–orbit coupling", "program": "dft", "known_error": "We have no test on magnets, and in our tests on 54 other crystals with direct gaps over 1.2 eV, it missed the refractive index measured below the gap by 3% on average."}, "notes": ["The onsets share the error of HSE06's gap. In our tests on nine magnetic oxides of copper, HSE06's gap was always wider than the measured one, by 1.4 eV on average.", "Coordinates of k are in the reciprocal axes of the conventional cell.", "The remaining notes are on the crystal's structure and ground state.", "r²SCAN binds monovalent Cu in oxides too weakly against divalent Cu and the metal, by about 0.1 eV for each Cu atom in our test against measurement. So it makes Cu₂O unstable against CuO and Cu, though the real one is stable.", "Without a U, the gap in r²SCAN+rVV10 of a compound with moments on an open d shell can be several times too narrow.", "r²SCAN+rVV10 can choose the wrong magnetic order, or give one to a crystal that really has none."], "caution": "Some of these results are doubtful; see the notes after them.", "structure": {"cell": {"a": 6.673, "b": 8.021, "c": 9.621, "alpha": 83.65, "beta": 81.84, "gamma": 71.45}, "sites": [["Cu", "1a", 0, 0, 0], ["C", "2i", 0.1092, 0.9049, 0.7055], ["C", "2i", 0.1317, 0.6677, 0.8684], ["C", "2i", 0.1619, 0.7972, 0.5947], ["C", "2i", 0.184, 0.5515, 0.7637], ["C", "2i", 0.1985, 0.616, 0.6232], ["C", "2i", 0.2507, 0.4963, 0.5112], ["O", "2i", 0.2072, 0.1212, 0.9225], ["O", "2i", 0.2634, 0.7943, 0.1422], ["O", "2i", 0.3661, 0.319, 0.0346], ["O", "2i", 0.4792, 0.9459, 0.2839], ["N", "2i", 0.0925, 0.842, 0.8405], ["N", "2i", 0.2494, 0.5446, 0.3733], ["N", "2i", 0.3062, 0.3201, 0.533], ["N", "2i", 0.3058, 0.3945, 0.3108], ["N", "2i", 0.3391, 0.2611, 0.4057], ["H", "2i", 0.0796, 0.0461, 0.6878], ["H", "2i", 0.1209, 0.6209, 0.9782], ["H", "2i", 0.1769, 0.8533, 0.4875], ["H", "2i", 0.2104, 0.4126, 0.7923], ["H", "2i", 0.2387, 0.7098, 0.2195], ["H", "2i", 0.2632, 0.1892, 0.9809], ["H", "2i", 0.3258, 0.0696, 0.8503], ["H", "2i", 0.3291, 0.8643, 0.1878], ["H", "2i", 0.3591, 0.3465, 0.1328], ["H", "2i", 0.4262, 0.0551, 0.3351], ["H", "2i", 0.4427, 0.1494, 0.6511], ["H", "2i", 0.4883, 0.7053, 0.0117]], "relaxed_in": "r²SCAN+rVV10", "starting_structure": "a measured one from the Crystallography Open Database"}, "values": {"refractive_index_at_long_wavelengths": 1.66, "electronic_permittivity": 2.75, "refractive_index_at_589_nm": 1.68, "refractive_index_at_589_nm_by_polarisation": {"at 7° from a": 1.47, "at 43° from b": 1.71, "at 37° from c": 1.84}, "birefringence_at_long_wavelengths": 0.346, "birefringence_at_589_nm": 0.375, "abbe_number": 39, "onset_of_direct_absorption_at_1_per_μm_eV": 5.27, "onset_above_band_gap_eV": 1.04, "onset_of_direct_absorption_at_10_per_μm_eV": 5.87, "direct_absorption_at_589_nm_per_μm": 0, "efficiency_of_an_ideal_solar_cell_0.5_μm_thick_by_direct_absorption_percent": 0.0}, "ground_state": {"method": "r²SCAN+rVV10", "program": "dft", "energy_above_hull_meV_per_atom": 197, "magnetic_order": "ferromagnetic", "kind_of_order_is_decided_in_this_method": false}, "notes_on_the_results": {"notes": ["Every transition is moved up by 2.29 eV, which makes the least direct gap 4.26 eV, as in HSE06. The band gap in HSE06 is 4.23 eV, and without a phonon or the flip of a spin nothing is absorbed between the two.", "The transition across r²SCAN+rVV10's least direct gap, at the zone-boundary point k = (0, 0.5, 0.5), is forbidden or nearly so: its Kane energy 2|p|²/m is under 0.01 eV. The first transition at that point whose mean Kane energy is 1 eV or more lies 1.76 eV higher.", "Direct absorption that is under 1 per μm, but can still matter in a thick piece, begins at the least direct gap of 4.26 eV.", "Some polarisation reaches 1 per μm at 5.23 eV, but from 5.33 to 5.69 eV none does, and only at 5.93 eV do they all. The first polarisation lies at 36° from c and the last nearly perpendicular to the bc plane, 60° apart. In between, the strongest absorption falls back to 0.14 per μm, at 5.58 eV.", "Up to 11 eV, the mean ε₂, smoothed by 0.1 eV, has 5 peaks, of which the lowest in energy and the most prominent are 2.8 at 6.1 eV, 4.1 at 6.6 eV, 2.7 at 7.9 eV and 2.0 at 9.5 eV.", "The shift exceeds the gap that it corrects, so the strength of the absorption near the edge is uncertain. Where that absorption is strong, the index is uncertain too, even at long wavelengths. In a magnet one shift for all transitions is crude, and those within an ion's own shell, which colour many such crystals, are missing. Local fields, which are strong in a molecule or a molecular ion, would lower the index most along its bonds, and can halve the birefringence, though they hardly changed a carbonate's.", "A weaker band lies below the main absorption, and the onset at 1 per μm may be either's.", "The remaining notes are on the crystal's structure and ground state.", "Its volume ends 6% smaller than in the measured structure from which it began. The calculation leaves out thermal and zero-point expansion.", "The magnetic order is undecided, since the lowest states are too close to rank with confidence."]}, "run_times": {"this_property": ["HSE06 single point with band energies (55 atoms, 18 k-points, bands at 7 k-points, spin-polarised): 2.5 min on 16 vCPUs (Intel Xeon).", "r²SCAN+rVV10 single point with independent-particle optics (55 atoms, 96 k-points, 24-point k-mesh for the optics, 219 bands, k·p interpolation between the k-points, spin-polarised): 66 s on 16 vCPUs (AMD EPYC).", "r²SCAN+rVV10 single point with independent-particle optics (55 atoms, 96 k-points, 1 k-point for the optics, 70 empty bands, spin-polarised): 2.0 min on 16 vCPUs (Intel Xeon).", "Together these used 89 vCPU-minutes."]}}